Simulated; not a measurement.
{"formula": "Ag5AsSe4", "space_group": "P1", "property": "surface energy and band edges", "of": {"face": "(1 0 0)", "terminations": ["half a plane of Ag, with Ag at 1.04 Å and Se at 1.34 Å beneath it as cut", "half a plane of Ag, with Se at 0.09 Å beneath it as cut"]}, "method": {"name": "r²SCAN+rVV10 on a slab", "program": "dft"}, "notes": ["The cut leaves half of one plane on each side, and a face that ends in a whole plane can have very different values.", "The slab's two sides differ, so its energy and stress are their means, and any pair of numbers is in the order of the terminations.", "The slab is bare and stoichiometric. A learned potential (PET-OMat) chose its cut.", "The remaining notes are on the crystal's structure and ground state.", "r²SCAN+rVV10 puts Cu's and Ag's filled d levels too high, so such a compound's gap is typically 0.6 to 1.1 eV too narrow, and can close."], "caution": "Some of these results are doubtful; see the notes after them.", "values": {"mean_surface_energy_J_per_m2": null, "ionisation_energy_eV": null, "electron_affinity_eV": null}, "structure": {"cell": {"a": 4.361, "b": 6.647, "c": 7.8, "alpha": 94.12, "beta": 91.54, "gamma": 80.26}, "sites": [["Ag", "1a", 0, 0, 0], ["Ag", "1a", -0.3231, 0.2963, 0.6479], ["Ag", "1a", 0.2505, 0.983, 0.6653], ["Ag", "1a", 1.1072, 0.5625, 0.8159], ["Ag", "1a", 0.4352, -0.0041, 0.2994], ["As", "1a", 0.1121, 0.5599, 0.3138], ["Se", "1a", -0.0777, 0.2426, 0.3501], ["Se", "1a", 0.4154, 0.2237, 0.9179], ["Se", "1a", 0.8449, 0.7511, 0.5593], ["Se", "1a", 0.7465, 0.7, 0.0988]], "relaxed_in": "r²SCAN+rVV10", "starting_structure": "a calculated one from the Alexandria database", "slab": {"atoms": 100, "thickness_A": 21.5, "surface_cell": {"a": 7.8, "b": 13.29, "gamma": 85.9}}}, "ground_state": {"method": "r²SCAN+rVV10", "program": "dft", "energy_above_hull_meV_per_atom": 28, "magnetic_order": "none"}, "notes_on_the_results": {"notes": ["As cut, the slab has an electric field inside, from a polar cut or from charge that passes between its sides, and it wasn't relaxed. Another termination of this face needn't have one. Such a field tilts a slab's levels, and makes its energy depend on its thickness. So its figures are unreliable, and none is given as a value.", "The cut breaks 9.7 Ag–Se (2.54 to 3.04 Å) bonds per nm², besides 5.8 Ag–Ag (2.97 to 3.06 Å), 1.0 Ag–As (3.44 Å) and 1.0 Ag–Se (3.43 Å) contacts, for the two new faces together.", "The remaining notes are on the crystal's structure and ground state.", "The crystal's relaxation moved far from the starting structure."], "on_the_method": {"known_error": "None applies, since it gives no value."}}, "run_times": {"this_property": ["The learned potential PET-OMat, first guess at the structure, which DFT may not use (10 atoms): 12 s on 4 vCPUs (AMD EPYC).", "The learned potential PET-OMat, screening and relaxations of candidate slabs, 5 runs (at most 128 atoms): from 97 s (1 face) to 4.8 min (14 faces) on 16 vCPUs, summing to 12 min.", "r²SCAN+rVV10 single point, 35 runs: from 15 s (20 atoms, 36 k-points) to 23 min (100 atoms, 35 k-points, cell with vacuum) on 16 vCPUs, summing to 2.1 h.", "r²SCAN+rVV10 single point, 4 runs (10 atoms): from 27 s (72 k-points) to 34 s (60 k-points) on 4 vCPUs (Intel Xeon), summing to 2.0 min.", "r²SCAN+rVV10 relaxation in a fixed cell, 5 runs (cell with vacuum): from 52 s (30 atoms, 8 k-points, 8 steps) to 7.7 min (60 atoms, 9 k-points, 12 steps) on 16 vCPUs, summing to 15 min.", "r²SCAN+rVV10 single point with band energies, 2 runs (cell with vacuum): 3.0 min (40 atoms, 21 k-points, bands at 26 k-points) and 12 min (60 atoms, 49 k-points, bands at 20 k-points) on 16 vCPUs (Intel Xeon).", "r²SCAN+rVV10 single point with band energies, 2 runs (10 atoms, bands at 1 k-point): 23 s (40 k-points) and 34 s (72 k-points) on 4 vCPUs (Intel Xeon).", "HSE06 single point with band energies (10 atoms, 72 k-points, bands at 4 k-points): 1.7 min on 16 vCPUs (Intel Xeon).", "HSE06 single point (30 atoms, 8 k-points, cell with vacuum): 3.6 min on 16 vCPUs (Intel Xeon).", "Together these used 47 vCPU-hours.", "These runs were for 9 cuts of its faces together."]}}